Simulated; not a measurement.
{"formula": "Pt5Cu2In", "space_group": "Pbam", "property": "orbital make-up of the electronic states", "method": {"name": "r²SCAN, with Löwdin's projections of the states", "program": "our DFT code", "known_error": "In our tests on 61 crystals, our DFT code and VASP agreed within 0.05 eV on a centre and 1 point on a share nine times in ten, but another choice of orbitals often changes a share by 10 to 60% of itself, and typically moves a centre by 0.1 eV, or by 0.3 for an early metal's d and 0.7 for a metal's p."}, "notes": ["Our DFT code projects the states on free atoms' orbitals, made orthogonal by Löwdin's method, and our own script averages over energy, so counts and shares are approximate.", "A shell's centre is the mean energy of the middle 80% of its filled states, over all its element's atoms, and its marks are the means around their 10% and 90% points. Its count includes its share of the bonds, so a formally empty shell has one too.", "Energies are from the Fermi level, and states are counted down to −12 eV, or −17 for In 5s and In 5p. A shell may have gaps between its marks, so its centre is a mean and needn't be a level. Weight in a distant band can pull a mark far out, and the centre too.", "Densities of states are of both spins, and are converged to about 5%, except beside narrow peaks and in dips. Those at the Fermi level are averaged over about 0.1 eV, so beside a steep edge they take in its tail.", "The rest of the states lies in shells that aren't named, such as most elements' outer s, or in no orbital, as between the atoms. Most metals' empty p shells aren't projected on, so their neighbours' counts and shares take in part of that weight.", "These states are calculated without spin–orbit coupling, which would split In 5p and Pt 5d."], "structure": {"cell": {"a": 5.506, "b": 11.004, "c": 3.948}, "sites": [["Pt", "2a", 0, 0, 0], ["Pt", "4g", 0.0064, 0.2513, 0], ["Pt", "4h", 0.2457, 0.6237, 0.5], ["Cu", "4h", 0.234, 0.8691, 0.5], ["In", "2c", 0, 0.5, 0]], "relaxed_in": "r²SCAN", "starting_structure": "a calculated one from the Alexandria database"}, "values": {"filled_shells": {"Pt 5d": {"electrons_per_atom": 9.1, "centre_eV": -3.17, "lower_mark_eV": -5.6, "upper_mark_eV": -0.8}, "Cu 3d": {"electrons_per_atom": 9.7, "centre_eV": -2.4, "lower_mark_eV": -4.1, "upper_mark_eV": -1.0}, "In 5s": {"electrons_per_atom": 1.1, "centre_eV": -6.98, "lower_mark_eV": -9.2, "upper_mark_eV": -2.0}, "In 5p": {"electrons_per_atom": 2.3, "centre_eV": -4.5, "lower_mark_eV": -7.4, "upper_mark_eV": -1.2}}, "states_at_the_fermi_level_per_eV_per_atom": 0.52, "mean_states_per_eV_per_atom_in_ranges_from_the_fermi_level": {"−1.5 to 0 eV": 1.21, "−0.3 to 0 eV": 0.58, "0 to 0.3 eV": 0.51, "0 to 1.5 eV": 0.32}, "shares_at_the_fermi_level_percent": {"Pt 5d": 66, "Cu 3d": 12, "In 5p": 7, "In 5s": 1, "the rest": 14}, "states_at_the_fermi_level_per_eV_per_atom_of_its_element": {"Pt 5d": 0.55, "Cu 3d": 0.24, "In 5s": 0.054, "In 5p": 0.29}}, "ground_state": {"method": "r²SCAN", "program": "our DFT code", "energy_above_hull_meV_per_atom": 45, "magnetic_order": "none"}, "notes_on_the_results": {"notes": ["Within 1.5 eV of the Fermi level the density of states, per eV and atom and averaged over about 0.1 eV, is highest (2.18) at −0.80 eV. Within 1.5 eV of the Fermi level it is lowest (0.16) at +1.15 eV."]}, "run_times": {"this_property": ["Our DFT code, r²SCAN single point with density of states (16 atoms, 252 k-points, 1,224-point k-mesh for the density of states): 2.2 min on 16 vCPUs (Intel Xeon)."]}}